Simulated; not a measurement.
{"molecule": "CrBr", "what": "The cross section and rate for the ionisation of chromium monobromide by electrons, with its polarisability, in the gas", "formula": "BrCr", "about": "Each species is calculated as one molecule in vacuum, in its lowest form found. Molecules are chosen to fill series, and some have never been made.", "series": ["The ions of MBr, in the gas", "The ions of CrX, in the gas", "The ions of CrOₙBr, in the gas", "The ions of CrBrₙ, in the gas"], "method": {"structure": "The lowest form found of the neutral, a sextet, from starts that the learned potential OrbMol-v2 proposed. It was relaxed in ωB97X-D3(BJ), in PySCF.", "cross_section": "The binary-encounter-Bethe (BEB) model of Kim and Rudd (Phys. Rev. A 50, 3954), a formula with no fitted constant, on the binding and kinetic energies of Hartree–Fock orbitals from PySCF 2.15.1. Those are in def2-TZVP. The level with the largest share (94%) of the orbital that ωB97X-D3(BJ)'s ion lacks is moved to ωB97M-V's vertical ionisation energy, as is any that lies above that, and the others keep Hartree–Fock's energies, which are often too deep. The rates depend strongly on those levels, so they're rougher than the peak. It's the total over all the ions that a collision gives, but leaves out excitation followed by autoionisation. Orbitals of like energies are listed together. Atoms beyond Ne have that basis uncontracted, and SBKJC core potentials, after Huo and Kim (Chem. Phys. Lett. 319, 576). Ionisation from those cores is left out.", "on_G₀W₀'s_levels": "The same sum, on ωB97X-D3(BJ)'s orbitals in that basis, with their binding energies from PySCF's G₀W₀ (density-fitted, by analytic continuation), and with no level moved. Each estimates a band of the photoelectron spectrum, without spin–orbit coupling, though beyond about 20 eV a real band often breaks up into satellites. Levels that DFT puts deeper than 40 eV only keep DFT's energies, and are marked so. A level's make-up is Löwdin's, in the free atoms' orbitals. Each spin has levels of its own, which only roughly stand for the ion's multiplets.", "dipole_and_polarisability": "ωB97M-V without its VV10 term, in PySCF, with all electrons in x2c-TZVPPall and diffuse functions. The polarisability is the electronic part alone, from the dipole in small static fields."}, "checks_against_measurements": ["On 1 measured peak cross section of a transition metal's compound, BEB on Hartree–Fock's levels is off by 0.30 Å² (2.0%), but that is too few to judge. BEB on G₀W₀'s levels is off by 9.7%.", "The rates, and the cross sections away from the peak, aren't checked.", "On 23 measured first photoelectron bands of transition metals' compounds (mostly closed shells), G₀W₀ is off by a mean of 0.25 eV (2.6%) and at most 0.7 eV, which passes the limit of 5% that was set beforehand. Their deeper levels aren't checked.", "On 16 measured polarisabilities (of hydrides, halides, three metallocenes and OsO4), ωB97M-V is off by a mean of 0.31 Å³ (3.6%), which passes the limit of 6% that was set beforehand, as do its trends. It had no case like this one, so this counts as unchecked."], "doubts": ["Some of these results are doubtful; see the notes after them."], "vertical_ionisation_energy_eV": {"ωB97M-V": 8.22, "PBE0-D3(BJ)": 8.34, "r²SCAN-D4": 8.31, "B2GP-PLYP-D3(BJ)": 8.29, "CCSD(T)": 8.25}, "Hartree–Fock_orbitals_[binding_eV,kinetic_eV,electrons]": [[9.1, 67.1, 1, "moved to the ionisation energy"], [9.3, 35.2, 2], [9.8, 17.1, 2], [10.7, 19.5, 1], [11.3, 56.3, 1], [11.6, 134.9, 2], [12.2, 118.8, 2], [25.7, 13.8, 2], [51.9, 81.6, 3], [63.9, 82.8, 3], [87.8, 44.8, 1], [97.7, 45.2, 1]], "BEB_cross_section_Å²": {"10 eV": 0.254, "12 eV": 1.21, "15 eV": 2.81, "20 eV": 4.79, "30 eV": 6.97, "50 eV": 8.41, "70 eV": 8.55, "100 eV": 8.17, "200 eV": 6.47, "500 eV": 3.86, "1000 eV": 2.37}, "its_peak": {"eV": 65, "Å²": 8.56}, "BEB_rate_coefficient_for_Maxwellian_electrons_m³_per_s": {"kT = 2 eV": {"value": 5.6e-16, "with_the_methods'_highest_and_lowest_ionisation_energies": [5.5e-16, 5.6e-16]}, "kT = 3 eV": {"value": 3.6e-15, "with_the_methods'_highest_and_lowest_ionisation_energies": [3.6e-15, 3.6e-15]}, "kT = 5 eV": {"value": 1.9e-14, "with_the_methods'_highest_and_lowest_ionisation_energies": [1.9e-14, 1.9e-14]}, "kT = 10 eV": {"value": 7.7e-14, "with_the_methods'_highest_and_lowest_ionisation_energies": [7.7e-14, 7.7e-14]}}, "on_G₀W₀'s_levels": {"G₀W₀_levels_[binding_eV,kinetic_eV,electrons,make-up]": [[8.2, 83.1, 1, "57% Cr 3d, 34% Cr 4s"], [8.5, 89.0, 2, "49% Cr 3d, 49% Br 4p"], [9.1, 136.5, 2, "98% Cr 3d"], [9.6, 17.7, 2, "96% Br 4p"], [10.2, 65.6, 2, "50% Br 4p, 49% Cr 3d"], [10.5, 20.8, 1, "90% Br 4p"], [10.7, 35.8, 1, "77% Br 4p"], [22.1, 14.1, 2, "94% Br 4s"], [48.2, 81.6, 3, "100% Cr 3p", "DFT's"], [53.8, 82.9, 3, "100% Cr 3p", "DFT's"], [78.4, 44.7, 1, "100% Cr 3s", "DFT's"], [83.5, 45.3, 1, "100% Cr 3s", "DFT's"]], "BEB_cross_section_Å²": {"10 eV": 0.363, "12 eV": 1.5, "15 eV": 3.18, "20 eV": 5.22, "30 eV": 7.58, "50 eV": 9.17, "70 eV": 9.39, "100 eV": 9.03, "200 eV": 7.23, "500 eV": 4.34, "1000 eV": 2.66}, "its_peak": {"eV": 67, "Å²": 9.39}, "BEB_rate_coefficient_for_Maxwellian_electrons_m³_per_s": {"kT = 2 eV": 6.7e-16, "kT = 3 eV": 4.2e-15, "kT = 5 eV": 2.1e-14, "kT = 10 eV": 8.5e-14}, "agreement": "Its first level, at 8.19 eV, is 2% below ωB97M-V's vertical ionisation energy without its spin–orbit shift. Its peak is 10% above that on Hartree–Fock's levels, and its rate at kT = 3 eV is 16% above theirs."}, "in_ωB97M-V": {"dipole_moment_D": 5.84, "mean_polarisability_Å³": 9.72}, "atoms_in_ωB97X-D3(BJ)_Å": "Cr 0.000 0.000 0.000; Br -1.468 -1.833 -0.236", "notes_on_the_results": {"doubts": ["In r²SCAN-D4, CrBr⁺ at the neutral's structure slid away from the electronic state that it started in."]}, "run_times": ["ωB97X-D3(BJ) relaxations of a neutral species, with its vibrations, and its single points in four functionals and with spin–orbit coupling, and its ions at that structure, its Hartree–Fock orbitals and its dipole in small fields, in PySCF (2 atoms): 285 s on 4 vCPUs (AMD EPYC).", "ωB97X-D3(BJ) single points of a neutral and its cation, with the neutral's Hartree–Fock orbitals and G0W0 levels, in PySCF (2 atoms): 35 s on 4 vCPUs (AMD EPYC)."]}